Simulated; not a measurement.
{"formula": "Ge2ON2", "space_group": "Cc", "property": "electric field gradients and quadrupole couplings", "method": {"name": "r²SCAN", "program": "dft", "known_error": "In our tests on 74 crystals, 83 quadrupole couplings of various elements lay typically 10% from the measured ones, and within 25% four times in five, though small ones can be far off."}, "notes": ["The gradients are for atoms at rest. Vzz is the tensor's principal value of largest size. A coupling is the size of eQVzz/h, for the isotope's tabulated quadrupole moment Q (Stone, IAEA, INDC(NDS)-0833, 2021). A site's number counts its element's sites in the structure's order.", "The remaining notes are on the crystal's structure and ground state.", "The gap in r²SCAN is typically 20 to 30% too narrow, by our tests."], "caution": "Some of these results are doubtful; see the notes after them.", "structure": {"cell": {"a": 9.84, "b": 5.405, "c": 5.899, "beta": 122.33}, "sites": [["Ge", "4a", 0, 0.0728, 0], ["Ge", "4a", 0.1722, 0.4167, 0.491], ["O", "4a", 0.1697, 0.1238, 0.6235], ["N", "4a", 0.0807, 0.3833, 0.1259], ["N", "4a", 0.3807, 0.4798, 0.1396]], "relaxed_in": "r²SCAN", "starting_structure": "a calculated one from the Alexandria database"}, "values": {"sites": {"Ge1": {"Vzz_1e21_V_per_m2": 5.53, "asymmetry": 0.83, "isotope": "73Ge", "quadrupole_coupling_size_MHz": 26.2, "highest_NQR_line_MHz": 4.11}, "Ge2": {"Vzz_1e21_V_per_m2": 5.48, "asymmetry": 0.68, "isotope": "73Ge", "quadrupole_coupling_size_MHz": 26.0, "highest_NQR_line_MHz": 4.17}, "O": {"Vzz_1e21_V_per_m2": 11.2, "asymmetry": 0.52, "isotope": "17O", "quadrupole_coupling_size_MHz": 6.96, "highest_NQR_line_MHz": 1.99}, "N1": {"Vzz_1e21_V_per_m2": -7.88, "asymmetry": 0.14, "Vzz_axis": "at 81° to its shortest bond (to Ge)", "isotope": "14N", "quadrupole_coupling_size_MHz": 3.9, "highest_NQR_line_MHz": 3.06}, "N2": {"Vzz_1e21_V_per_m2": -7.57, "asymmetry": 0.08, "Vzz_axis": "at 77° to its shortest bond (to Ge)", "isotope": "14N", "quadrupole_coupling_size_MHz": 3.74, "highest_NQR_line_MHz": 2.88}}}, "ground_state": {"method": "r²SCAN", "program": "dft", "energy_above_hull_meV_per_atom": 36, "magnetic_order": "none"}, "notes_on_the_results": {"notes": ["By Löwdin's projections, N1's p orbital along the axis of Vzz holds 1.72 electrons, and the two across it 1.36 each on average; N2's p orbital along the axis of Vzz holds 1.72 electrons, and the two across it 1.38 each on average. These counts move charge from anions to cations, so they compare only between sites with like neighbours, and to about 0.03 electron. In our tests such counts followed large changes of a gradient, but not always those of about 10%.", "Where the asymmetry is near 1, Vzz's sign and axis say little.", "The remaining notes are on the crystal's structure and ground state.", "Another structure of this formula, a measured one (COD 1001224) in space group Cmc2_1, lies 31 meV per atom below the crystal."]}, "run_times": {"this_property": ["r²SCAN single point with electric field gradients (10 atoms, 300 k-points): 21 s on 4 vCPUs (AMD EPYC).", "r²SCAN single point (10 atoms, 300 k-points): 28 s on 4 vCPUs (AMD EPYC).", "Together these used 3.3 vCPU-minutes."]}}